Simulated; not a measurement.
{"formula": "Pb3Ho2Sn3S12", "space_group": "Pmc2_1", "property": "Mössbauer parameters", "of": {"nucleus": "119Sn"}, "method": {"name": "r²SCAN", "program": "our DFT code", "known_error": "In our tests its isomer shifts missed 27 measured ones by 0.12 mm/s on average, and its splittings were typically a quarter off, and too large for tin(II)."}, "notes": ["The parameters are for atoms at rest. Velocities are for the γ ray of 23.87 keV. The splitting has the sign of eQVzz, for the excited level's tabulated quadrupole moment Q of −132 mb (Stone, IAEA, INDC(NDS)-0833, 2021). A site's number counts its element's sites in the structure's order.", "The isomer shift is against CaSnO₃ or SnO₂, from the density at the nucleus by a straight line that is fitted to the measured shifts of 27 sites. How well it ranks similar crystals hasn't been tested. Any hyperfine field from the 4f moments of Ho is left out.", "Spin–orbit coupling is left out, which can move the gradients at and beside Pb and Sn. In our tests it moved some heavy elements' by next to nothing, and Bi's in Bi₂Se₃ by over half.", "Where the asymmetry is near 1, the signs and Vzz's axis say little.", "The remaining notes are on the crystal's structure and ground state.", "Ho is calculated as trivalent, with its 4f electrons held in the core, so their moment and levels are left out. Its PAW file is pslibrary's, regenerated with an added f projector that was set by agreement with VASP.", "The ground state's values with spin–orbit coupling are our DFT code's without it, plus the changes that VASP finds in r²SCAN, since our DFT code can't add it with our PAW files that hold 4f electrons in the core."], "caution": "The crystal's structure or ground state is in some doubt; see the notes after the results.", "values": {"sites": {"Sn1": {"isomer_shift_mm_per_s": 1.14, "quadrupole_splitting_mm_per_s": 0.47, "Vzz_1e21_V_per_m2": -5.09, "asymmetry": 0.88, "Vzz_axis": "towards a neighbouring S"}, "Sn2": {"isomer_shift_mm_per_s": 1.15, "quadrupole_splitting_mm_per_s": 0.55, "Vzz_1e21_V_per_m2": -6.05, "asymmetry": 0.76, "Vzz_axis": "along b (towards a neighbouring S)"}, "Sn3": {"isomer_shift_mm_per_s": 1.25, "quadrupole_splitting_mm_per_s": -0.53, "Vzz_1e21_V_per_m2": 6.38, "asymmetry": 0.21, "Vzz_axis": "along a"}}, "mean_isomer_shift_mm_per_s": 1.18}, "structure": {"cell": {"a": 3.909, "b": 20.335, "c": 11.601}, "sites": [["Pb", "2a", 0, 0.0839, 0], ["Pb", "2a", 0, 0.2621, 0.1929], ["Pb", "2a", 0, 0.378, 0.5593], ["Ho", "2a", 0, 0.1069, 0.6182], ["Ho", "2a", 0, 0.4117, 0.933], ["Sn", "2b", 0.5, 0.0899, 0.3117], ["Sn", "2b", 0.5, 0.2495, 0.792], ["Sn", "2b", 0.5, 0.4294, 0.2814], ["S", "2a", 0, 0.0184, 0.2286], ["S", "2a", 0, 0.1597, 0.393], ["S", "2a", 0, 0.2434, 0.6406], ["S", "2a", 0, 0.2612, 0.936], ["S", "2a", 0, 0.4961, 0.2277], ["S", "2b", 0.5, 0.033, 0.5057], ["S", "2b", 0.5, 0.1252, 0.783], ["S", "2b", 0.5, 0.1585, 0.1302], ["S", "2b", 0.5, 0.3255, 0.3868], ["S", "2b", 0.5, 0.3634, 0.0938], ["S", "2b", 0.5, 0.3726, 0.7713], ["S", "2b", 0.5, 0.4915, 0.4709]], "relaxed_in": "r²SCAN", "starting_structure": "a calculated one from the Materials Project"}, "ground_state": {"method": "r²SCAN", "program": "our DFT code", "energy_above_hull_meV_per_atom": 8, "magnetic_order_without_4f_moments": "none"}, "notes_on_the_results": {"notes": ["By Löwdin's projections, Sn1's valence shell holds 1.18 s and 1.97 p electrons, of which the p orbital along the axis of Vzz holds 0.66 electrons, and the two across it 0.65 each on average; Sn2's valence shell holds 1.17 s and 1.97 p electrons, of which the p orbital along the axis of Vzz holds 0.67 electrons, and the two across it 0.65 each on average; Sn3's valence shell holds 1.18 s and 2.00 p electrons, of which the p orbital along the axis of Vzz holds 0.65 electrons, and the two across it 0.68 each on average. These counts move charge from anions to cations, so they compare only between sites with like neighbours, and to about 0.03 electron. In our tests an imbalance of under 0.2 electron followed the gradient poorly. In a few test crystals an s electron was worth about +3.6 mm/s of shift, and a p electron −0.4.", "The remaining notes are on the crystal's structure and ground state.", "Spin–orbit coupling narrows the gap in r²SCAN little, if at all. In our tests on such compounds of Pb, Bi or Po, that gap was typically 20 to 30% narrower than HSE06's, which may itself be too wide."]}, "run_times": {"this_property": ["Our DFT code, r²SCAN single point with electric field gradients (40 atoms, 40 k-points): 37 s on 16 vCPUs (AMD EPYC).", "Our DFT code, r²SCAN single point (40 atoms, 40 k-points): 82 s on 16 vCPUs (AMD EPYC).", "Together these used 32 vCPU-minutes."]}}